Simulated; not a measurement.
{"formula": "C11H16ClNO3", "space_group": "P-1", "property": "spin–orbit splittings at the band edges", "method": {"name": "r²SCAN with spin–orbit coupling", "program": "dft", "known_error": "In our tests on 11 semiconductors with no atom heavier than tellurium, r²SCAN's split-off energies were typically 5% under the measured ones (in Carrier and Wei, arXiv:cond-mat/0403409), while its gaps are usually too narrow, and its spin splittings have had only one test against measurement (Sakano et al., arXiv:1205.3005)."}, "notes": ["The bands, and so the gap, were made self-consistent with spin–orbit coupling, with no atom moved.", "The crystal has an inversion, which with time reversal keeps every level twofold, so no band's spins are split.", "Coordinates of k are in the reciprocal axes of the conventional cell.", "The remaining notes are on the crystal's structure and ground state.", "In a crystal of molecules, the gap in r²SCAN+rVV10 was typically 35 to 45% narrower than by G₀W₀ in our tests."], "values": {"r²SCAN_gap_without_the_coupling_eV": 2.26, "r²SCAN_gap_with_the_coupling_eV": 2.26, "valence_top_at": "zone-boundary point k = (0, 0.5, −0.5)", "conduction_bottom_at": "near k = (0.42, −0.33, 0.17)", "valence_spin_splitting_meV": 0, "valence_spin_splitting_coefficient_α_eV_Å": 0, "conduction_spin_splitting_meV": 0, "conduction_spin_splitting_coefficient_α_eV_Å": 0}, "structure": {"cell": {"a": 6.645, "b": 9.149, "c": 10.164, "alpha": 103.77, "beta": 95.57, "gamma": 105.87}, "sites": [["C", "2i", 0.1219, 0.1618, 0.4073], ["C", "2i", 0.1764, 0.3846, 0.2973], ["C", "2i", 0.1813, 0.3342, 0.4146], ["C", "2i", 0.2111, 0.5866, 0.1638], ["C", "2i", 0.2277, 0.545, 0.2971], ["C", "2i", 0.2425, 0.4519, 0.5432], ["C", "2i", 0.2544, 0.4181, 0.6712], ["C", "2i", 0.2899, 0.661, 0.4219], ["C", "2i", 0.2961, 0.6136, 0.5442], ["C", "2i", 0.3165, 0.5375, 0.7926], ["C", "2i", 0.3665, 0.6935, 0.7876], ["H", "2i", 0.0128, 0.8726, 0.5405], ["H", "2i", 0.0771, 0.0896, 0.3005], ["H", "2i", 0.0845, 0.8795, 0.0488], ["H", "2i", 0.1232, 0.6721, 0.1657], ["H", "2i", 0.1297, 0.2969, 0.1977], ["H", "2i", 0.1305, 0.4806, 0.0801], ["H", "2i", 0.2137, 0.2964, 0.6756], ["H", "2i", 0.233, 1.0146, 0.0022], ["H", "2i", 0.253, 0.1312, 0.4562], ["H", "2i", 0.3276, 0.5111, 0.8907], ["H", "2i", 0.368, 0.6392, 0.1409], ["H", "2i", 0.3887, 0.8535, 0.3581], ["H", "2i", 0.3963, 0.8456, 0.6697], ["H", "2i", 0.4126, 0.7928, 0.8786], ["H", "2i", 0.3965, 0.0941, 0.7873], ["H", "2i", 0.3935, 0.9417, 0.174], ["O", "2i", 0.2314, 0.9223, 0.0357], ["O", "2i", 0.3403, 0.8178, 0.4386], ["O", "2i", 0.4992, 0.9514, 0.255], ["N", "2i", 0.355, 0.7266, 0.6673], ["Cl", "2i", 0.2286, 0.2064, 0.9197]], "relaxed_in": "r²SCAN+rVV10", "starting_structure": "a measured one from the Crystallography Open Database"}, "ground_state": {"method": "r²SCAN+rVV10", "program": "dft", "energy_above_hull_meV_per_atom": 119, "magnetic_order": "none"}, "notes_on_the_results": {"notes": ["Without the coupling, neither edge is a threefold level that lies clear of the other bands, so no split-off energy is given."]}, "run_times": {"this_property": ["r²SCAN single point, 2 runs (64 atoms): 7 s (16 k-points) and 35 s (80 k-points) on 16 vCPUs (Intel Xeon).", "r²SCAN single point with band energies, 2 runs (64 atoms, 16 k-points): 26 s (bands at 30 k-points) and 29 s (bands at 85 k-points) on 16 vCPUs.", "r²SCAN+SOC single point with band energies (64 atoms, 16 k-points, with a search for the band edges over many further k-points): 39 s on 16 vCPUs (Intel Xeon).", "Together these used 36 vCPU-minutes."]}}